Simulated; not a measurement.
{"fragment": "AlH(N(CH3)3)", "formula": "AlC3H10N", "face": "Al₃Sc(111)", "about": "Part of a network of reactions for the thermal atomic layer deposition of Al3Sc on itself. The slab was cut from the crystal at rev-vdW-DF2's lattice (a = 4.094 Å), and is 7.3 Å thick, with its lowest 50% of atoms held and Al and Sc outermost. In rev-vdW-DF2 it had the lowest surface energy of 9 endings of 5 low-index faces that aren't polar, each in its smallest cell, at chemical potentials midway between those of the film's equilibria with its two neighbouring solids. In rev-vdW-DF2's tests of this slab with Cl, CO and an adatom, a finer k-mesh than the energies' moved an energy of adsorption by up to 0.03 eV (2.3%), a wider cell (where the site was the same) by 0.04 eV (2.8%), and more held layers by 0.11 eV (7.6%), where the percentages are of those energies' mean size.", "method": "Plane-wave PAW DFT. rev-vdW-DF2 made the structures and vibrations, from starts that learned potentials proposed, and r²SCAN+rVV10, optB88-vdW and RPBE are single points on those structures. optB88-vdW is close kin to rev-vdW-DF2, so their agreement shows little, and RPBE has no dispersion, so it binds large fragments too weakly. A star marks what is adsorbed. Each fragment is alone in its cell on a clean face, where a film that grows is crowded and rough. Energies are electronic, with no zero-point energy unless they say so. The slab is Al48Sc16, with its lowest 32 atoms held, in a cell of 1.16 nm² by 25 Å, with a dipole correction. Its k-mesh is 2×2 shifted for structures and 3×3 shifted for energies, which are extrapolated from a Gaussian smearing of 0.2 eV. Each energy had a search for lower electronic states. rev-vdW-DF2's also tested for a magnet, and the other methods have spin only where it found one. Free molecules and solids were relaxed in rev-vdW-DF2 too, in cells and meshes of their own, and each method has one cutoff for them and the slab. Atoms count as bonded within 1.22 times the sum of their covalent radii plus 0.1 Å, and hollows of different stacking aren't told apart. Wavenumbers are with the slab held still, so by the reduced mass the stretch of a bond to one of its atoms is too low, by up to about half where that atom is much the lighter.", "search": "The learned potential PET-MAD relaxed 112 starts, which were made by docking it at random sites. It then tried 96 changes to the lowest. Another learned potential relaxed 144 more starts. DFT relaxed 5 of the proposed structures.", "known_errors": ["Against 9 binding energies of H, O and small molecules on Ru, Rh and Ir, derived from measurements, the mean absolute error was 0.33 eV (29% of the mean size) in rev-vdW-DF2, 0.49 (43%) in r²SCAN+rVV10, 0.33 (29%) in optB88-vdW and 0.29 (25%) in RPBE. In rev-vdW-DF2, all of them were too strong. RPBE's error is mostly that of NH₃ and two alkanes, which it binds too weakly or not at all. In rev-vdW-DF2, 7 differences between them of over 0.2 eV (0.61 on average) were 25% off, and 100% had the right sign. So rev-vdW-DF2 missed our pass mark (0.2 eV and 25%, with differences under 50% off and 85% right in sign). Trends between faces are barely tested. No measured case had a halogen, a precursor or a large ligand, or was on Mo or a compound.", "In all 26 whole reactions that were checked against tabulated enthalpies (of metal halides, carbonyls and RuO₄), all four methods put the way from the gaseous precursor to the film too far uphill, by a mean 1.6 to 1.9 eV a molecule (47% to 57% of the mean size). Their spread doesn't show this error, and how it's shared among the steps is unknown.", "A random 75 early fragments were searched again, about three times as hard and from another seed. In rev-vdW-DF2 that found a state over 0.1 eV lower (3% of a mean formation energy) in 6 of them, by at most 0.8 eV. The larger ones among them had had about 50 to 65 starts on PET-MAD, where later ones have 112."], "first_starts_that_became_something_else_on_PET-MAD": {"Al(N(CH3)3)* + H*": 5}, "formation_energy_eV": {"reaction": "Al(solid) + 3 CH4(g) + NH3(g) → AlH(N(CH3)3)* + 2.5 H2(g)", "rev-vdW-DF2": 1.47, "r²SCAN+rVV10": 1.69, "optB88-vdW": 1.32, "RPBE": 2.86, "range": "1.54 eV, 84% of their mean size (0.37 eV without RPBE)", "signs": "agree"}, "in_rev-vdW-DF2": {"bonded": "Al to 2 Al and 1 Sc; H to 1 Sc", "bonds_to_the_slab_Å": {"Al1–Al(s)": [2.56, 2.56], "Al1–Sc(s)": [2.65], "H15–Sc(s)": [2.13]}, "own_bonds_Å": {"Al1–N6": 2.01, "C2–N6": 1.49, "N6–C7": 1.49, "N6–C11": 1.49, "Al1–H15": 1.68}, "bader_charge_e": -0.35, "bader_charges_e": {"Al1": 0.45, "C2": 0.28, "N6": -1.16, "C7": 0.27, "C11": 0.27}, "work_function_eV": {"clean": 4.43, "with_it": 2.68}, "d_band_centre_of_the_bonded_atoms_when_clean_eV": 1.95, "largest_move_of_a_slab_atom_Å": 0.2, "wavenumbers_cm-1": "36 52 60 132 139 142 234 237 252 285 286 378 408 409 487 532 797 915 975 977 1035 1084 1085 1221 1223 1227 1390 1392 1421 1428 1430 1434 1448 1452 1462 1480 2923 2928 2932 3011 3011 3012 3035 3040 3043", "poses_and_their_eV_above_it_on_the_structures_mesh": [["Al to 2 Al and 1 Sc; H to 1 Sc", 0.0], ["Al to 2 Al and 1 Sc; H to 1 Sc", 0.02], ["Al to 3 Al; H to 1 Al and 1 Sc", 0.32]], "structure_Å": "Al1 0.00 0.00 1.78; C2 1.18 0.07 4.37; H3 1.18 0.37 5.43; H4 1.15 -1.03 4.29; H5 2.09 0.44 3.87; N6 -0.01 0.64 3.69; C7 -1.26 0.13 4.32; H8 -1.29 0.43 5.38; H9 -1.29 -0.96 4.24; H10 -2.13 0.55 3.79; C11 0.02 2.13 3.77; H12 -0.84 2.54 3.24; H13 0.01 2.44 4.83; H14 0.93 2.49 3.28; H15 0.01 -1.67 1.99; Sc(s) 0.01 -1.84 -0.14; Al(s) 1.63 0.70 -0.08; Al(s) -1.60 0.70 -0.09"}, "run_times": ["a search for a fragment's poses with the learned potential PET-MAD (79 atoms): 816 s on 16 vCPUs (AMD EPYC).", "relaxations with a learned potential, and not DFT (79 atoms): 33 s on one shared H100.", "rev-vdW-DF2 relaxation of a slab, 6 runs (64 to 79 atoms): 17 to 244 s each on 16 vCPUs (AMD EPYC).", "rev-vdW-DF2 single point on a slab, with a search for lower electronic states, 3 runs (64 to 79 atoms): 14 to 330 s each on 16 vCPUs (AMD EPYC).", "r²SCAN+rVV10 single point on a slab, with a search for lower electronic states, 2 runs (64 to 79 atoms): 59 to 97 s each on 16 vCPUs (AMD EPYC).", "optB88-vdW single point on a slab, with a search for lower electronic states, 2 runs (64 to 79 atoms): 23 to 26 s each on 16 vCPUs (AMD EPYC).", "RPBE single point on a slab, with a search for lower electronic states, 2 runs (64 to 79 atoms): 12 to 24 s each on 16 vCPUs (AMD EPYC).", "rev-vdW-DF2 force constants of an adsorbate by finite differences in the DFT code, 3 runs (79 atoms): 336 to 431 s each on 16 vCPUs (AMD EPYC)."]}